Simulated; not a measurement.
{"step": "CN* → C* + N*", "face": "RuAl(100)", "about": "Part of a network of reactions for the thermal atomic layer deposition of RuAl on itself. The slab was cut from the crystal at rev-vdW-DF2's lattice (a = 2.993 Å), and is 8.8 Å thick, with its lowest 57% of atoms held and Al outermost. In rev-vdW-DF2 it had the lowest surface energy of 8 endings of 5 low-index faces that aren't polar, each in its smallest cell, at chemical potentials midway between those of the film's equilibria with its two neighbouring solids. In rev-vdW-DF2's tests of this slab with Cl, CO and an adatom, a finer k-mesh than the energies' moved an energy of adsorption by up to 0.02 eV (0.9%), a wider cell (where the site was the same) by 0.02 eV (0.9%), and more held layers by 0.02 eV (1.2%), where the percentages are of those energies' mean size.", "method": "Plane-wave PAW DFT in our DFT code. rev-vdW-DF2 made the structures and vibrations, from starts that learned potentials proposed, and r²SCAN+rVV10, optB88-vdW and RPBE are single points on those structures. optB88-vdW is close kin to rev-vdW-DF2, so their agreement shows little, and RPBE has no dispersion, so it binds large fragments too weakly. A star marks what is adsorbed. Each fragment is alone in its cell on a clean face, where a film that grows is crowded and rough. Energies are electronic, with no zero-point energy unless they say so. The slab is Al48Ru36, with its lowest 48 atoms held, in a cell of 1.07 nm² by 22.5 Å, with a dipole correction. Its k-mesh is 2×2 shifted for structures and 3×3 for energies, which are extrapolated from a Gaussian smearing of 0.2 eV. Each energy had a search for lower electronic states. rev-vdW-DF2's also tested for a magnet, and the other methods have spin only where it found one. Wavenumbers are with the slab held still, so by the reduced mass the stretch of a bond to one of its atoms is too low, by up to about half where that atom is much the lighter. Reactants and products are each at their lowest found, and apart, from runs that aren't among those timed here. Atoms count as bonded within 1.22 times the sum of their covalent radii plus 0.1 Å, and hollows of different stacking aren't told apart.", "search": "The learned potential PET-MAD began 18 scans and 40 guesses with the bonds half made, and refined the lowest, which it also tried at 24 other places. Another learned potential climbed from 32 copies of the lowest tops. DFT tried 1 of the lowest paths, and a lower one may exist. Moves between sites and conformers are taken to be faster than the step. One calculator jumped between all these structures, which is the likely cause of any warning on its trajectory's energy.", "known_errors": ["Against 15 barriers of small molecules on Ru, Rh, Ir and NiAl, derived from measurements (three are those of functionals that match molecular beams, one of them RPBE), the mean absolute error was 0.41 eV (46% of the mean size) in rev-vdW-DF2, 0.50 (55%) in r²SCAN+rVV10, 0.35 (39%) in optB88-vdW and 0.16 (18%) in RPBE. On average rev-vdW-DF2 put the 7 from the gas 0.56 eV (77%) too low, the 5 splittings on the surface 0.29 eV (31%) too low and the 3 recombinations 0.28 eV (22%) too high. In rev-vdW-DF2, 29 differences between them of over 0.2 eV (0.87 on average) were 58% off, and 86% had the right sign. So rev-vdW-DF2 missed our pass mark (0.2 eV and 25%, with differences under 50% off and 85% right in sign). RPBE met it. Trends between faces are barely tested. No measured case had a halogen, a precursor or a large ligand, or was on Mo or a silicide.", "A random 162 steps were searched again on PET-MAD alone, about three times as hard and from another seed. In rev-vdW-DF2 its top was over 0.1 eV lower (about 14% of a typical barrier) in 24, and that much higher in 11. Only 10 of the lower ones were converged saddles that lead to the products, and those were at most 0.5 eV lower.", "As a test of the program alone, VASP made r²SCAN+rVV10 single points on the same structures for 1099 steps of smaller fragments without spin. Its barriers differed from our DFT code's by a mean 0.004 eV (0.6% of their mean size), and by at most 0.03."], "outcome": "The top is a saddle that was converged on DFT's forces, with a negative curvature along its mode. DFT relaxations from its two sides gave the structures before and after it. Those could stop at 0.05 eV/Å, so either may be a shelf and no true minimum.", "top_above_the_reactants_eV": {"rev-vdW-DF2": 1.99, "r²SCAN+rVV10": 2.06, "optB88-vdW": 2.04, "RPBE": 2.58, "range": "0.59 eV, 27% of their mean size (0.07 eV without RPBE)"}, "reaction_energy_eV": {"rev-vdW-DF2": 0.72, "r²SCAN+rVV10": 0.89, "optB88-vdW": 0.76, "RPBE": 1.01, "range": "0.29 eV, 34% of their mean size (0.17 eV without RPBE)", "signs": "agree"}, "rates": {"about": "By transition-state theory, at kT/h over the highest in free energy of the top and the two sides, with no tunnelling, diffusion or count of equivalent paths. Where two fragments meet, a constant is per site, and is to be multiplied by both coverages. The adsorbate's atoms vibrate harmonically on a rigid slab, with imaginary modes and those under 50 cm⁻¹ raised to that, which understates the entropy of what is loosely bound.", "°C": [200, 300, 400], "forward": {"rev-vdW-DF2_zero_point_change_to_the_top_eV": -0.03, "rev-vdW-DF2_prefactor_over_the_top_at_300_°C_per_s": "1.8e+11", "log10_rate_constant_per_s": {"rev-vdW-DF2": [-9.6, -6.0, -3.4], "r²SCAN+rVV10": [-10.3, -6.5, -3.9], "optB88-vdW": [-10.1, -6.4, -3.8], "RPBE": [-15.8, -11.1, -7.8], "range": [6.2, 5.1, 4.4], "range_without_RPBE": [0.7, 0.5, 0.5]}}, "backward": {"rev-vdW-DF2_zero_point_change_to_the_top_eV": 0.0, "rev-vdW-DF2_prefactor_over_the_top_at_300_°C_per_s": "6.7e+12", "log10_rate_constant_per_s": {"rev-vdW-DF2": [-0.8, 1.6, 3.3], "r²SCAN+rVV10": [0.4, 2.5, 4.1], "optB88-vdW": [-0.9, 1.5, 3.2], "RPBE": [-4.0, -1.0, 1.0], "range": [4.4, 3.5, 3.1], "range_without_RPBE": [1.3, 1.0, 0.9]}}}, "in_rev-vdW-DF2": {"apart": {"CN*": "C to 1 Al", "C*": "C to 4 Al and 1 Ru", "N*": "N to 4 Al and 1 Ru"}, "along_the_path": {"before": {"eV_against_the_top_on_the_structures_mesh": -1.94, "parting_C1–N2_Å": 1.36, "bonded": "C to 2 Al and 1 Ru; N to 2 Al and 1 Ru"}, "top": {"eV_against_the_top_on_the_structures_mesh": 0.0, "parting_C1–N2_Å": 2.14, "bonded": "C to 2 Al and 1 Ru; N to 2 Al and 1 Ru"}, "after": {"eV_against_the_top_on_the_structures_mesh": -0.57, "parting_C1–N2_Å": 2.91, "bonded": "C to 2 Al and 2 Ru; N to 2 Al and 2 Ru"}}, "at_the_top": {"bonds_to_the_slab_Å": {"C1–Al(s)": [1.89, 1.89], "C1–Ru(s)": [2.2], "N2–Al(s)": [1.82, 1.82], "N2–Ru(s)": [2.2]}, "bader_charge_e": -3.2, "bader_charges_e": {"C1": -1.56, "N2": -1.64}, "work_function_eV": {"clean": 3.36, "with_it": 3.81}, "d_band_centre_of_the_bonded_atoms_when_clean_eV": -1.24, "largest_move_of_a_slab_atom_Å": 0.29, "wavenumbers_cm-1": "418i 260 378 386 785 823", "structure_Å": "C1 0.00 0.00 0.74; N2 -1.78 1.19 0.68; Ru(s) -0.85 0.56 -1.21; Al(s) 1.38 1.17 0.17; Al(s) -0.55 -1.72 0.17; Al(s) -1.15 2.80 0.14; Al(s) -3.03 -0.02 0.14"}}, "run_times": ["a search for a fragment's poses with the learned potential PET-MAD (86 atoms): 125 s on 16 vCPUs (AMD EPYC).", "a search for a step's saddles with the learned potential PET-MAD (86 atoms): 272 s on 16 vCPUs (AMD EPYC).", "rev-vdW-DF2 search for a saddle and its ends in our DFT code, with the learned potential PET-MAD choosing the steps (86 atoms): 368 s on 16 vCPUs (AMD EPYC).", "rev-vdW-DF2 relaxation of a slab in our DFT code (84 atoms): 28 s on 16 vCPUs (AMD EPYC).", "rev-vdW-DF2 single point on a slab in our DFT code, with a search for lower electronic states, 3 runs (84 to 86 atoms): 15 to 378 s each on 16 vCPUs (AMD EPYC).", "r²SCAN+rVV10 single point on a slab in our DFT code, with a search for lower electronic states, 2 runs (84 to 86 atoms): 132 to 177 s each on 16 vCPUs (AMD EPYC).", "optB88-vdW single point on a slab in our DFT code, with a search for lower electronic states, 2 runs (84 to 86 atoms): 25 to 69 s each on 16 vCPUs (AMD EPYC).", "RPBE single point on a slab in our DFT code, with a search for lower electronic states, 2 runs (84 to 86 atoms): 26 to 45 s each on 16 vCPUs (AMD EPYC).", "searches for saddles and their ends with a learned potential, and not DFT (86 atoms): 6 s on one shared H100.", "rev-vdW-DF2 force constants of an adsorbate by finite differences in our DFT code (86 atoms): 155 s on 16 vCPUs (AMD EPYC)."]}